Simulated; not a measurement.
{"formula": "YPd4Au5", "space_group": "C2/m", "property": "relaxed structure and formation energy", "method": {"name": "r²SCAN", "program": "dft", "known_error": "On alloys and other crystals with few anions or none in our tests, it missed measured formation enthalpies by 0.05 eV per atom and volumes by 1.5% on average. Its competing phases and elements may have used any of our builds. Put on one zero, their energies agreed within 0.13 meV per atom in nine of ten, but about one magnetic run in fifty ended in another state."}, "notes": ["The values with spin–orbit coupling rest on a further run, with no atom moved. All the others leave it out.", "The hull is built from a list of measured and predicted phases of these elements, in the same method. Most of those were relaxed by a learned potential and then loosely by DFT, which in a few left the potential's cell as it was.", "In our tests the cohesive energies of 22 transition metals missed by 0.4 eV per atom on average, and a compound carries its elements' errors in proportion.", "The states at the Fermi level are averaged over about 0.1 eV.", "A label such as Pd1 counts that element's sites, in the structure's order.", "The formation energy is relative to hcp Y (ferromagnetic in r²SCAN, unlike the real metal; the moments lower that metal by about 40 meV per Y atom), fcc Pd (ferromagnetic in r²SCAN, unlike the real metal; the moments lower that metal by about 10 meV per Pd atom) and fcc Au.", "Our list of phases has no other structure of this formula, so none was compared."], "structure": {"cell": {"a": 13.392, "b": 4.655, "c": 5.704, "beta": 102.78}, "sites": [["Y", "2a", 0, 0, 0], ["Pd", "4i", 0.2074, 0, 0.3307], ["Pd", "4i", 0.3961, 0, 0.1642], ["Au", "2c", 0, 0, 0.5], ["Au", "4i", 0.2101, 0, 0.83], ["Au", "4i", 0.4008, 0, 0.656]], "relaxed_in": "r²SCAN", "before_relaxation": {"source": "a calculated one from the Alexandria database", "space_group": "C2/m", "cell": {"a": 13.543, "b": 4.689, "c": 5.755, "beta": 102.86}, "sites": [["Y", "2a", 0, 0, 0], ["Pd", "4i", 0.2081, 0, 0.3307], ["Pd", "4i", 0.3965, 0, 0.1599], ["Au", "2c", 0, 0, 0.5], ["Au", "4i", 0.21, 0, 0.8294], ["Au", "4i", 0.401, 0, 0.6527]]}}, "values": {"formation_energy_eV_per_atom": -0.386, "energy_above_hull_meV_per_atom": 44, "cohesive_energy_eV_per_atom": 4.15, "band_gap_eV": 0.0, "states_at_fermi_level_per_eV_per_atom": 0.31, "unenhanced_sommerfeld_coefficient_mJ_per_K2_per_mol_of_atoms": 0.73, "density_g_per_cm3": 14.36, "volume_Å3_per_atom": 17.34, "magnetic_order": "none", "formation_energy_with_spin_orbit_eV_per_atom": -0.39, "band_gap_with_spin_orbit_eV": 0.0, "states_at_fermi_level_with_spin_orbit_per_eV_per_atom": 0.32, "dimensions_of_bonding": 3, "is_polar": false, "nearest_neighbours_Å": {"Pd–Au": 2.69, "Y–Au": 2.85}, "neighbours": {"Y": "8 Au (2 at 2.85, 4 at 3.14 and 2 at 3.17 Å) and 6 Pd (4 at 2.97 and 2 at 2.99 Å)", "Pd1": "8 Au at 2.75 to 3.14 Å, 3 Pd (1 at 2.89 and 2 at 3.08 Å) and 1 Y at 2.99 Å [anticuboctahedron]", "Pd2": "8 Au at 2.69 to 3.14 Å, 1 Pd at 2.89 Å and 2 Y at 2.97 Å", "Au1": "2 Y at 2.85 Å, 6 Au (4 at 2.91 and 2 at 3.02 Å) and 6 Pd at 3.14 Å", "Au2": "7 Pd at 2.73 to 2.86 Å, 4 Au (1 at 2.94, 1 at 3.02 and 2 at 3.07 Å) and 1 Y at 3.17 Å [anticuboctahedron]", "Au3": "6 Pd at 2.69 to 2.91 Å, 3 Au (2 at 2.91 and 1 at 2.94 Å) and 2 Y at 3.14 Å"}, "lowest_mixture_of_other_formulas": [{"formula": "YPd6Au5", "space_group": "Cmmm", "share_of_atoms": 0.462, "formation_energy_eV_per_atom": -0.391, "structure_is_from": "OQMD"}, {"formula": "YPd2Au3", "space_group": "Imm2", "share_of_atoms": 0.369, "formation_energy_eV_per_atom": -0.63, "structure_is_by_analogy": true}, {"formula": "Pd3Au8", "space_group": "C2/m", "share_of_atoms": 0.169, "formation_energy_eV_per_atom": -0.099, "structure_is_from": "Alexandria"}], "energy_above_that_mixture_meV_per_atom": 44}, "notes_on_the_results": {"notes": ["DFT reaches this structure both by itself and after a learned potential has taken the relaxation's first steps. No distortion of lower symmetry was looked for, except any that an order of spins or orbitals brings, so the crystal may be unstable against one.", "No lower state came from starting with parallel spins."]}, "run_times": {"relaxation_and_ground_state": ["The learned potential PET-MAD, first guess at the structure, which DFT may not use (10 atoms): 19 s on 4 vCPUs (AMD EPYC).", "r²SCAN single point, 3 runs (10 atoms): from 18 s (60 k-points, spin-polarised) to 19 s (200 k-points, light settings) on 4 vCPUs (Intel Xeon), summing to 56 s.", "r²SCAN single point, 3 runs (10 atoms): from 6 s to 21 s (both of those: 200 k-points, spin-polarised, light settings) on 16 vCPUs, summing to 36 s.", "r²SCAN relaxation, 4 runs (10 atoms): from 9 s (100 k-points, 7 steps) to 62 s (243 k-points, 10 steps) on 16 vCPUs, summing to 2.4 min.", "r²SCAN single point with band energies (10 atoms, 280 k-points, bands at 396 k-points): 28 s on 16 vCPUs (Intel Xeon).", "r²SCAN single point with density of states (10 atoms, 135 k-points, 1,080-point k-mesh for the density of states): 13 s on 16 vCPUs (Intel Xeon).", "r²SCAN+SOC single point with density of states (10 atoms, 135 k-points, 1,080-point k-mesh for the density of states): 68 s on 16 vCPUs (Intel Xeon).", "Together these used 81 vCPU-minutes."]}}